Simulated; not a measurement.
{"formula": "Ti3Al", "space_group": "P6_3/mmc", "property": "a calculation that gave no result", "of": {"calculation": "a search for hops corrected by DFT", "settings": {"ion": "Ti", "by": "interstitial", "directions": 3}}, "method": {"name": "a search for hops corrected by DFT, for the crystal as relaxed in r²SCAN", "program": "UPET 0.3.1, and our DFT code"}, "caution": "The crystal's structure or ground state is in some doubt; see the notes after the results.", "structure": {"cell": {"a": 5.747, "c": 4.631}, "sites": [["Ti", "6h", 0.8298, 0.6596, 0.25], ["Al", "2c", "1/3", "2/3", 0.25]], "relaxed_in": "r²SCAN", "starting_structure": "a calculated one from the Materials Project"}, "ground_state": {"method": "r²SCAN", "program": "our DFT code", "energy_above_hull_meV_per_atom": 0, "magnetic_order": "none"}, "notes_on_the_results": {"notes": ["No barrier is given for interstitial Ti in all three directions, since one candidate hop's saddle wasn't reached or wasn't sought, and the learned potential's rough energy halfway along it leaves open that this hop gives a lower path. The search ran in the learned potential PET-MAD, in a supercell of 48 atoms that repeats every 9.3 Å, with the crystal's lattice held. The interstitial is neutral, since the crystal is a metal. As the potential relaxes it in this supercell, without DFT, the interstitial can rest in several forms. Form A is at (0.00, 0.00, 0.25), with 3 Ti at 2.16 Å, 6 more Ti at 2.86 Å and 3 Al at 3.21 Å. Form B, which is 0.31 eV higher, is at (0.52, 0.04, 0.20), with 2 Ti at 2.12 Å and 2 Al at 2.36 to 2.63 Å. Energies are counted from the interstitial's lowest form, and the potential's values, in the same supercell, are in brackets. Those, and the lengths of the hops, come from structures that the potential relaxed and DFT didn't. The interstitial's hop calculated in r²SCAN is one from form B to form B, in which 2 atoms move together, by 2.72 and 1.55 Å, with its saddle at 1.69 eV (0.87). The potential's own energies, on structures that it relaxed and DFT didn't, give 0.87 eV in this supercell. Taken as they stand, DFT's give a path in all three directions at 1.69 eV. That figure fails a check, so it may be far off, and doesn't count as a value. As the potential relaxes it, form B has equivalent places 0.5 Å apart, which the search counts as one. No saddle was sought for the step between them, so if the path needs that step, the barrier may be higher. In the supercell the potential has 0.69 eV for the saddle that limits its own easiest path, and on the same structures, with no atom moved, a second potential, PET-OMat, has 0.64 eV.", "The remaining notes are on the crystal's structure and ground state.", "Only estimates put some other structures of this formula higher, so one may still be lower. They rest partly on a stored DFT result in VASP's r²SCAN, shifted by a fit to the scale of our DFT code's r²SCAN, and partly on a structure that a learned potential relaxed, and DFT didn't."]}, "run_times": {"this_calculation": ["The learned potential PET-MAD, relaxations and nudged elastic bands for an interstitial's hops (49 atoms, at least 3 paths, minima and saddles relaxed again with 289 atoms): 2.8 min on 16 vCPUs (AMD EPYC).", "The learned potential PET-MAD, finite-difference Hessian to precondition DFT's steps, 2 runs (49 atoms): 42 to 49 s each on 4 vCPUs (AMD EPYC).", "Our DFT code, r²SCAN single point, 4 runs (49 atoms, 5×5×5 k-mesh): 41 s to 2.5 min each on 16 vCPUs (AMD EPYC), summing to 6.2 min.", "Together these used 2.5 vCPU-hours."]}}